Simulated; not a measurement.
{"formula": "HfTi3Rh2", "space_group": "P4mm", "property": "plasma frequency and Fermi velocity", "method": {"name": "r²SCAN", "program": "The DFT code and BoltzTraP2 26.3.1", "known_error": "In our tests on 28 metals, its plasma frequencies missed the measured ones by 13% in the median and were mostly too high, most of all in the magnets Fe and FeSn, at 1.7 and 2.6 times the measured."}, "notes": ["BoltzTraP2 interpolated the bands from 216 irreducible k-points. The sums over the Fermi surface are at 300 K, without spin–orbit coupling. The plasma frequency is Drude's, unscreened. All electrons are taken to have one mean free path λ, which isn't calculated. Correlations that make electrons heavier are left out."], "values": {"plasma_frequency_eV": 3.67, "rms_fermi_velocity_1e5_m_per_s": 4.29, "resistivity_times_mean_free_path_1e-16_ohm_m2": 16.2, "lowest_plasma_frequency_eV": 3.13, "highest_plasma_frequency_eV": 3.91, "resistivity_times_mean_free_path_along_best_axis_1e-16_ohm_m2": 14.4, "resistivity_times_mean_free_path_along_worst_axis_1e-16_ohm_m2": 21.6}, "structure": {"cell": {"a": 3.095, "c": 10.058}, "sites": [["Hf", "1a", 0, 0, 0], ["Ti", "1a", 0, 0, 0.3276], ["Ti", "1b", 0.5, 0.5, 0.4981], ["Ti", "1b", 0.5, 0.5, 0.8099], ["Rh", "1a", 0, 0, 0.6526], ["Rh", "1b", 0.5, 0.5, 0.1748]], "relaxed_in": "r²SCAN", "starting_structure": "a calculated one from the Open Quantum Materials Database"}, "ground_state": {"method": "r²SCAN", "program": "dft", "energy_above_hull_meV_per_atom": 21, "magnetic_order": "none"}, "notes_on_the_results": {"notes": ["The plasma frequency is 3.91 eV in the ab plane and 3.13 along c, with a root mean square of 3.67. On their own k-mesh, these sums have 0.45 states per eV and atom at the Fermi level.", "The resistivity times λ is 14.4 × 10⁻¹⁶ Ω m² in the ab plane and 21.6 along c, with a harmonic mean of 16.2."]}, "run_times": {"this_property": ["r²SCAN single point with band energies, 3 runs (6 atoms, 486 k-points): from 16 s (bands at 84 k-points) to 37 s (bands at 320 k-points) on 4 vCPUs (AMD EPYC), summing to 76 s.", "BoltzTraP2, band interpolation and Boltzmann transport, 2 runs (6 atoms, 6 bands): 3 s (84 irreducible k-points) and 4 s (216 irreducible k-points) on 4 vCPUs (Intel Xeon).", "Together these used 5.5 vCPU-minutes."]}}